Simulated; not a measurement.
{"formula": "LiAgS", "space_group": "Cmme", "property": "relaxed structure and formation energy", "method": {"name": "r²SCAN", "program": "dft", "known_error": "On compounds other than oxides and halides in our tests, it missed measured formation enthalpies by 0.06 eV per atom and volumes by 1.6% on average. Its competing phases and elements may have used any of our builds. Put on one zero, their energies agreed within 0.13 meV per atom in nine of ten, but about one magnetic run in fifty ended in another state."}, "notes": ["A learned potential took the relaxation's first steps, and DFT finished it. No distortion of lower symmetry was looked for, except any that an order of spins or orbitals brings, so the crystal may be unstable against one.", "The hull is built from a list of measured and predicted phases of these elements, in the same method. Most of those were relaxed by a learned potential and then loosely by DFT, which in a few left the potential's cell as it was.", "In our tests the cohesive energies of 22 transition metals missed by 0.4 eV per atom on average, and a compound carries its elements' errors in proportion.", "The formation energy is relative to bcc Li, fcc Ag and orthorhombic S₈.", "r²SCAN puts Cu's and Ag's filled d levels too high, so such a compound's gap is typically 0.6 to 1.1 eV too narrow, and can close."], "structure": {"cell": {"a": 5.965, "b": 6.319, "c": 6.062}, "sites": [["Li", "4a", 0.25, 0, 0], ["Ag", "4f", 0.25, 0.25, 0.5], ["S", "4g", 0, 0.25, 0.1905]], "relaxed_in": "r²SCAN", "before_relaxation": {"source": "a calculated one from the Open Quantum Materials Database", "space_group": "Cmme", "cell": {"a": 6.024, "b": 6.487, "c": 5.96}, "sites": [["Li", "4a", 0.25, 0, 0], ["Ag", "4f", 0.25, 0.25, 0.5], ["S", "4g", 0, 0.25, 0.1859]]}}, "values": {"formation_energy_eV_per_atom": -0.827, "energy_above_hull_meV_per_atom": 0, "cohesive_energy_eV_per_atom": 3.29, "band_gap_eV": 2.12, "gap_is_direct": false, "least_direct_gap_eV": 2.68, "density_g_per_cm3": 4.27, "volume_Å3_per_atom": 19.04, "magnetic_order": "none", "dimensions_of_bonding": 3, "is_polar": false, "nearest_neighbours_Å": {"Ag–S": 2.4, "Li–S": 2.46}, "neighbours": {"Li": "4 S at 2.46 Å [LiS₄ tetrahedron, angles 100 to 124°]", "Ag": "2 S at 2.40 Å (180° apart) and 4 Ag (2 at 2.98 and 2 at 3.16 Å)", "S": "2 Ag at 2.40 Å and 4 Li at 2.46 Å [SAg₂Li₄ trigonal prism]"}, "shortest_distances_of_other_pairs_Å": {"Li–Li": 2.98, "Li–Ag": 3.42}, "lowest_mixture_of_other_formulas": [{"formula": "Ag2S", "space_group": "Cmcm", "share_of_atoms": 0.5, "formation_energy_eV_per_atom": -0.125, "structure_is_from": "the Materials Project"}, {"formula": "Li2S", "space_group": "Fm-3m", "share_of_atoms": 0.5, "formation_energy_eV_per_atom": -1.511, "structure_is_from": "the Materials Project"}], "energy_above_that_mixture_meV_per_atom": -9}, "notes_on_the_results": {"notes": ["Through its 4 S, Li shares edges with 4 Li, and corners with 4 Li (Li–S–Li 124°). That count leaves out Ag.", "Another structure of this formula, one built by analogy in space group Fddd, lies 3 meV per atom above the crystal, which counts as a tie, and has nearly the same volume.", "No moments survive from a start with parallel spins.", "The band gap is indirect, from the zone-boundary point k = (0, 0, 0.5) to the zone-boundary point k = (0, 1, 0). The least direct gap lies at the zone-boundary point k = (0, 1, 0). Here k is in the reciprocal axes of the conventional cell."]}, "run_times": {"relaxation_and_ground_state": ["The learned potential PET-MAD, first guess at the structure, which DFT may not use (6 atoms): 13 s on 4 vCPUs (AMD EPYC).", "r²SCAN single point, 2 runs (6 atoms): 4 s (96 k-points, spin-polarised) and 8 s (392 k-points) on 4 vCPUs (AMD EPYC).", "r²SCAN relaxation (6 atoms, 96 k-points, 6 steps): 8 s on 4 vCPUs (AMD EPYC).", "r²SCAN single point with band energies, 3 runs (6 atoms, 96 k-points): from 4 s (bands at 7 k-points) to 10 s (bands at 110 k-points) on 4 vCPUs (AMD EPYC), summing to 20 s.", "Together these used 3.5 vCPU-minutes."]}}